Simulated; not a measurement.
{"formula": "Sc5Ir4Al", "space_group": "P4/mmm", "property": "electric field gradients and quadrupole couplings", "method": {"name": "r²SCAN", "program": "our DFT code", "known_error": "In our tests on 74 crystals, none a known magnet or with a U, 83 quadrupole couplings lay typically 10% from the measured ones, but small ones can be far off, and in four salts with nearly degenerate d orbitals Fe's Mössbauer splittings were mostly 1.6 to 3 times too large."}, "notes": ["The gradients are for atoms at rest. Vzz is the tensor's principal value of largest size. A coupling is the size of eQVzz/h, for the isotope's tabulated quadrupole moment Q (Stone, IAEA, INDC(NDS)-0833, 2021). A site's number counts its element's sites in the structure's order. The gradients are calculated with harder PAW data than usual, which can change the gradients at elements other than Ir by about a tenth.", "Spin–orbit coupling is left out, which can move the gradients at and beside Ir. In our tests it moved some heavy elements' by next to nothing, and Bi's in Bi₂Se₃ by over half."], "caution": "Some of these results are doubtful; see the notes after them.", "structure": {"cell": {"a": 3.236, "c": 16.301}, "sites": [["Sc", "1a", 0, 0, 0], ["Sc", "2g", 0, 0, 0.1959], ["Sc", "2g", 0, 0, 0.3906], ["Ir", "2h", 0.5, 0.5, 0.0984], ["Ir", "2h", 0.5, 0.5, 0.2964], ["Al", "1d", 0.5, 0.5, 0.5]], "relaxed_in": "r²SCAN", "starting_structure": "a calculated one from the Alexandria database"}, "values": {"sites": {"Sc1": {"Vzz_1e21_V_per_m2": 0.15, "asymmetry": 0.0, "isotope": "45Sc", "quadrupole_coupling_size_MHz": 0.821, "highest_NQR_line_MHz": 0.176}, "Sc2": {"Vzz_1e21_V_per_m2": 0.13, "asymmetry": 0.0, "isotope": "45Sc", "quadrupole_coupling_size_MHz": 0.693, "highest_NQR_line_MHz": 0.148}, "Sc3": {"Vzz_1e21_V_per_m2": 0.78, "asymmetry": 0.0, "isotope": "45Sc", "quadrupole_coupling_size_MHz": 4.15, "highest_NQR_line_MHz": 0.89}, "Al": {"Vzz_1e21_V_per_m2": 0.88, "asymmetry": 0.0, "isotope": "27Al", "quadrupole_coupling_size_MHz": 3.11, "highest_NQR_line_MHz": 0.932}}}, "ground_state": {"method": "r²SCAN", "program": "our DFT code", "energy_above_hull_meV_per_atom": 37, "magnetic_order": "ferromagnetic", "kind_of_order_is_decided_in_this_method": false}, "notes_on_the_results": {"notes": ["The run for the nuclei lost most of the crystal's weak moments, so its values aren't those of the magnetic state.", "At Ir2, a coarser mesh of k-points changes the gradient by 5%.", "By Löwdin's projections, Ir1's d orbitals hold 8.12 electrons, and dxy + dx²−y² − (dxz + dyz)/2 − dz² is −0.01, with z along the axis of Vzz; Ir2's d orbitals hold 8.10 electrons, and dxy + dx²−y² − (dxz + dyz)/2 − dz² is 0.00, with z along the axis of Vzz. These counts move charge from anions to cations, so they compare only between sites with like neighbours, and to about 0.03 electron. A positive imbalance makes Vzz more positive, but uneven p orbitals, which aren't counted, often outweigh it.", "The gradient at Ir1 and Ir2 is less sure than the known error says. In our repeats of gradients over 0.3 × 10²¹ V/m² that passed our other checks, our DFT code's and VASP's sizes differed by over a quarter at 17 of 48 sites of Ni and 12 of 44 of Ir, against 4% of all others.", "At Sc1, Sc2, Sc3 and Al, a coarser mesh of k-points may change the gradient by up to a quarter, or by 0.04 × 10²¹ V/m² where it is small.", "The remaining notes are on the crystal's structure and ground state.", "The magnetic order is undecided, since no order with opposed spins was tried. DFT often gives a metal weak moments that the real one lacks, so this one's may not be real."]}, "run_times": {"this_property": ["Our DFT code, r²SCAN single point with electric field gradients, 2 runs (10 atoms, spin-polarised, 800 eV cutoff): 2.9 min (1,176 k-points) and 5.1 min (2,352 k-points) on 16 vCPUs (AMD EPYC).", "Our DFT code, r²SCAN single point (10 atoms, 484 k-points, spin-polarised): 78 s on 4 vCPUs (AMD EPYC).", "Together these used 2.2 vCPU-hours."]}}